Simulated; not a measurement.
{"formula": "LaCr6S8", "space_group": "R-3", "property": "magnetic ground state among collinear orders", "method": {"name": "r²SCAN", "program": "dft", "known_error": "On metals of V to Ni other than oxides and halides in our tests, it told rightly whether a magnet has a net moment or is an antiferromagnet in 82 of 96, made strong magnets' net moments 14% too large on average, and gave moments to 13 of 22 that have no magnetic order. Its competing phases and elements may have used any of our builds. Put on one zero, their energies agreed within 0.13 meV per atom in nine of ten, but about one magnetic run in fifty ended in another state."}, "notes": ["The moments are spins alone, and a site's is that within a sphere whose radius is about 0.4 of its atom's shortest bond.", "Plain r²SCAN's moments in the antiferromagnetic metals that we tested were about right where the measured ones are large, but 1 to 2 μB too high where those are about 2 μB or less. Plain r²SCAN also gives moments, small or large, to many metals that have no magnetic order.", "r²SCAN's large moments on Cr made several metals' volumes over 5% too large in our tests.", "r²SCAN puts the magnetic metals Cr, Fe and Co too low in energy beside many of their compounds, so this crystal's energy above the hull may be too high."], "caution": "Some of these results are doubtful; see the notes after them.", "values": {"magnetic_order": "antiferromagnetic", "kind_of_order_is_decided_in_this_method": true, "net_moment_μB_per_formula_unit": 0.0, "site_moments_μB": {"Cr": [2.88, -2.88, 2.85, -2.85]}, "list_of_orders": [{"order": "the ground state's order (spins opposed in all of the Cr–Cr pairs at 2.86 Å, 2/3 at 3.05 Å, 2/3 at 3.07 Å and 1/3 at 4.44 Å)", "energy_meV_per_magnetic_atom": -191}, {"order": "spins opposed in all of the Cr–Cr pairs at 2.86 Å, none at 3.05 Å, all at 3.07 Å and none at 4.44 Å", "energy_meV_per_magnetic_atom": -147}, {"order": "spins opposed in all of the Cr–Cr pairs at 2.86 Å, 2/3 at 3.05 Å, 1/3 at 3.07 Å and 2/3 at 4.44 Å", "energy_meV_per_magnetic_atom": -144}, {"order": "spins opposed in none of the Cr–Cr pairs at 2.86 Å, 2/3 at 3.05 Å, 2/3 at 3.07 Å and 2/3 at 4.44 Å", "energy_meV_per_magnetic_atom": -101}, {"order": "parallel spins", "energy_meV_per_magnetic_atom": 0}]}, "structure": {"cell": {"a": 9.191, "c": 11.4}, "sites": [["La", "3a", 0, 0, 0], ["Cr", "18f", 0.0218, 0.194, 0.3937], ["S", "6c", 0, 0, 0.2516], ["S", "18f", 0.0151, 0.3902, 0.2504]], "relaxed_in": "r²SCAN", "starting_structure": "a guess, made by putting other elements into another crystal's structure, and relaxing or resizing it with learned potentials"}, "ground_state": {"method": "r²SCAN", "program": "dft", "energy_above_hull_meV_per_atom": 37}, "notes_on_the_results": {"notes": ["By their coarse meshes of k-points, the list's energies can be several meV off.", "Spins are opposed in 2/3 of the Cr–Cr pairs at 2.93 Å and in 7/9 at 2.96 Å.", "This is the lowest state found from 28 collinear starts. The list's distances and energies, per Cr, are from rougher runs with fewer k-points, on one structure from earlier in the search, far from the final one. With the two compared states relaxed and with the full k-points, this state lies 198 meV per Cr below parallel spins. The list leaves out further states, from −70 up.", "By our own fit to the orders' energies, the couplings compete. So a non-collinear order, which this search leaves out, is likely to be lower on the undistorted crystal, although this order's distortion can make up for that.", "In its magnetic order, a distortion strains the crystal by up to 1.2% and shifts atoms by up to 0.08 Å, which is averaged out in the structure that is given. Before that averaging, 2/3 of Cr has 5 S at 2.34 to 2.45 Å and 1/3 has 5 S at 2.34 to 2.50 Å.", "The ground state's bands, in r²SCAN, touch or overlap only slightly, and that functional can close a real gap."]}}